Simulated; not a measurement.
{"formula": "K3Li2ScF9", "space_group": "P-3m1", "property": "magnetic ordering temperature, exchange couplings and magnons", "method": {"name": "r²SCAN linear response, with a classical Monte Carlo", "program": "The DFT code and UppASD 6.0.2"}, "notes": ["These values belong to the calculated collinear order, which may well not be the real one, and another order would have others.", "The spins are turned slightly, with all the electrons free to relax, and the energy is mapped on E = −Σ J e·e over pairs of unit vectors, so a positive J favours parallel spins.", "The Curie–Weiss temperature is much rougher than an ordering temperature, and can have the wrong sign where couplings compete.", "A coupling's neighbours are the number of such pairs that an atom of its first site has, on average.", "An element's sites are numbered as they come in the structure.", "The remaining notes are on the crystal's structure and ground state.", "r²SCAN can give a metal moments that are too large, or that the real one lacks, and can choose the wrong order."], "caution": "Some of these results are doubtful; see the notes after them.", "structure": {"cell": {"a": 5.626, "c": 7.172}, "sites": [["K", "1a", 0, 0, 0], ["K", "2d", "1/3", "2/3", 0.3161], ["Li", "2d", "1/3", "2/3", 0.8149], ["Sc", "1b", 0, 0, 0.5], ["F", "3e", 0.5, 0, 0], ["F", "6i", 0.1666, 0.8334, 0.6637]], "relaxed_in": "r²SCAN", "starting_structure": "a calculated one from the Alexandria database"}, "values": {"curie_temperature_K": 134, "mean_field_temperature_K": 338, "curie_weiss_temperature_K": 338, "model_keeps_the_order": true, "magnon_bandwidth_meV": 908, "spin_wave_stiffness_meV_Å2": 122, "exchange_stiffness_pJ_per_m": 0.25, "mean_spins_with_what_they_induce_μB": {"F1": 0.33}, "chief_couplings": [{"pair": "F1–F1", "distance_Å": 2.81, "neighbours": 4, "J_meV": 21.9}, {"pair": "F1–F1", "distance_Å": 4.87, "neighbours": 4, "J_meV": -3.8}, {"pair": "F1–F1", "distance_Å": 5.63, "neighbours": 4, "J_meV": 3.7}, {"pair": "F1–F1", "distance_Å": 5.63, "neighbours": 2, "J_meV": 0.9}, {"pair": "F1–F1", "distance_Å": 7.44, "neighbours": 8, "J_meV": -0.39}]}, "ground_state": {"method": "r²SCAN", "program": "dft", "energy_above_hull_meV_per_atom": 34, "magnetic_order": "ferromagnetic", "kind_of_order_is_decided_in_this_method": false}, "notes_on_the_results": {"notes": ["No d or f shell in it has a moment of over 0.25 μB, so the model takes the atoms with the largest moments for its spins. Such moments needn't act as rigid spins, so its temperatures may be far off.", "An oxide or a halide without a gap is often a false metal, whose couplings can be far from the real crystal's.", "In this calculation it is a metal.", "All of one atom's couplings add up to: F1 +87.3 meV. The model fades them out between 12 and 24 Å, and each sum is of the faded ones, though the chief couplings are given whole.", "In the model this order is stable against every small turn, so no spiral, canting or other order lies lower.", "In one direction its order has next to no stiffness, since its layers or chains are hardly coupled or since couplings cancel, and a lone layer or chain of such spins never quite orders. So the Monte Carlo's figure is only an estimate: the temperature at which the order spreads across the finite sample that was simulated, or across one of its layers. Whether and where the real crystal orders would depend on its anisotropy and on quantum fluctuations, which are left out.", "The magnons are from linear spin-wave theory without anisotropy. Their stiffness is the geometric mean of three principal values that run from 1.4 to 1100 meV Å². The higher magnons would be broadened by the electrons' spin flips. The model holds these small moments at a fixed size, so its magnons may be far off.", "The response is on a k-mesh of 525 points, with a smearing of 0.1 eV.", "Moments this small change their size as they turn, which the model leaves out, so the temperatures may be wrong by a factor of two or more.", "A metal's distant couplings converge slowly. In our test on 142 metals of up to 16 atoms, by the force theorem, a k-mesh 1.5 times as fine, with the couplings faded out by 36 Å, changed the mean-field temperature by a median 1%. It changed those stiffnesses and magnon speeds that we would give as values by a median 3%, and one in ten by over 14%, and it reversed the order's stability against small turns in 9 of the metals.", "The remaining notes are on the crystal's structure and ground state.", "The magnetic order is undecided, since the lowest states are too close to rank with confidence.", "The ground state's Fermi level lies about 0.2 eV below a gap of about 7.2 eV, with 1 hole between them for every 15 atoms. The crystal's carriers and moments are those of holes in its anions' p bands. A functional without exact exchange spreads such holes too far, and so can a hybrid on the same symmetric structure. A real crystal would probably trap them, on single anions or in bonds between two, and not be a magnetic metal."]}, "run_times": {"this_property": ["r²SCAN single point (15 atoms, 100 k-points, spin-polarised, light settings): 19 s on 4 vCPUs (Intel Xeon).", "r²SCAN single point with exchange couplings (15 atoms, 525 k-points, spin-polarised): 3.2 min on 8 vCPUs (Intel Xeon).", "UppASD, classical Heisenberg Monte Carlo temperature scan with the model's ground state and spin waves (3 spins and 1,311 couplings per cell, supercells of some thousands of spins): 7.9 min on 2 vCPUs (AMD EPYC).", "Together these used 42 vCPU-minutes."]}}